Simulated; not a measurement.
{"material": "amorphous SiO₂/largely crystalline HfO₂ with an oxide layer of 50% Gd and 50% P", "family": "dipole layers between amorphous silica and largely crystalline hafnia", "design": {"dopant": "P", "codopant": "Gd", "share": 50}, "added_cations_1e14_per_cm2": {"Gd": 3.63, "P": 3.63}, "method": "Learned potentials made this structure. NEP89 quenched the two films, and PET-MAD relaxed them, and then, with every mass set to 25 u, melted the middle of the stack at 5000 K, held it at 3200 K for 4.5 ps, cooled it to 1400 K in 9 ps and then to 100 K, and relaxed it. r²SCAN in VASP at 420 eV (PAW, Γ point, dipole correction) then relaxed it for up to 12 steps, towards 0.12 eV/Å. Atoms tagged 0 stayed where the potentials put them, and those tagged 2 moved as one body. A threshold shift is the vacuum step of a blank, which is the same stack with a layer of HfO₂, less this stack's. The learned potential is poor for open 4f shells, so it melted Y in place of Gd, and only the DFT relaxation tells the two apart. There Gd is trivalent, with its 4f electrons held in the core, so their levels are left out of the gap. In trials with P alone, no chain of bonds joined the silica to the hafnia in 3 of 16 cells. The shift of such a cell is that of two separate faces with the oxide between them, and not of a bonded gate stack. Our DFT code has no PAW file of Eu, Gd or Yb with 4f in the core, so VASP calculated these cells. The undoped ones are our DFT code's.", "check_against_measurements": "This method missed its check: for six elements, differences between mean shifts were 0.32 V off, where 0.25 was allowed and predicting no change gives 0.44. That supports a large change's direction, and not its size. The other quantities are unchecked. Measured with Gd alone, in other stacks: about −0.35 V from a cap of unknown dose, though +0.11 V without the gate's silicon overlayer (Caraveo-Frescas et al., Applied Physics Letters, 2012). No measured shift was compared for P.", "limits": "There is no silicon channel, gate metal or fixed charge, and the layer was put at the interface by hand. The potentials have no explicit long-range electrostatics. PET-MAD's energies favour large dipoles more than r²SCAN's do, so it probably exaggerates differences between layers. The slab's free faces can set its gap. The melt's height is fixed by an assumed volume for each oxide, which the added thickness mostly repeats.", "note": "This is one small glass. Its step scatters from glass to glass by 0.6 to 1.2 V, depending on the layer, so only the mean of many is a prediction. A state's shares are of its weight inside VASP's PAW spheres, and another division would give other shares.", "zero_of_the_shifts": "The blank only adds HfO₂ to HfO₂, which should shift nothing, yet its vacuum step lies 0.26 ± 0.05 V from that of the stack with no layer, for an unknown cause. So the zero of these shifts is unsure by about that much, and those from the blank were mostly more negative than the measured ones.", "threshold_shift_of_all_cells_V": {"mean": -0.364, "standard_error": 0.089, "cells": 127, "mean_from_the_stack_with_no_layer": -0.092}, "r2SCAN": {"vacuum_step_hafnia_less_silica_eV": -0.823, "slab_gap_eV": 2.759, "highest_filled_state_shares": {"O": 0.91, "Si": 0.0, "Hf": 0.0, "P": 0.0, "Gd": 0.09}, "lowest_empty_state_shares": {"O": 0.31, "Si": 0.0, "Hf": 0.17, "P": 0.5, "Gd": 0.01}, "threshold_shift_V": -1.104, "largest_force_left_eV_per_angstrom": 0.208, "dopants": {"Gd": {"effective_coordination_number": 5.48, "oxygen_bond_angstrom": 2.29, "share_of_its_oxygens_on_Si": 0.56, "share_of_its_oxygens_on_Hf": 0.17}, "P": {"effective_coordination_number": 3.45, "oxygen_bond_angstrom": 1.53, "share_of_its_oxygens_on_Si": 0.07, "share_of_its_oxygens_on_Hf": 0.64}}, "Si_O_Si_bridges": 43, "oxygens_on_one_Si": 10, "O_O_bonds": 1}, "structure_from_the_learned_potentials": {"cell_angstrom": [10.5, 10.5, 30.0], "elements": "O O O O Si O O Si Si Si O O Si O O O O Si Si O O O O O Si Si O Si O O O O O Si Si Si O Si Si Si Si O O O O O O Si O O O O O O O O O O Si Si Si O O Si O O Si O O O Si O O O O O Hf O O Hf O O O O Hf O O O O O O O Hf O Hf O Hf O O Hf O O Hf Hf Hf Hf O Hf Hf O O Hf O O Hf O O O O O O Hf Hf O Hf O O O O O Hf Hf Hf O O Hf O Hf O O Hf O O O O O P O O O P O O Gd O O P O Gd O P O O O O Gd O Gd", "tags": "101101000001100010010001011001010111111110001101100101011110111010010001211112222122122111112211122211121112211212122121211121121212222212211222111111111111111111111111", "positions_angstrom": [[0.954, 5.673, 10.913], [8.428, 9.501, 7.557], [9.503, 2.34, 11.461], [0.087, 6.262, 13.53], [6.46, 1.243, 6.08], [8.844, 7.288, 12.041], [7.334, 5.438, 5.798], [0.918, 10.482, 6.595], [5.293, 10.36, 8.325], [8.407, 6.592, 6.256], [3.147, 2.494, 6.164], [7.996, 6.735, 14.456], [8.108, 6.937, 10.633], [2.041, 4.934, 6.134], [6.105, 4.55, 8.047], [6.341, 0.931, 7.673], [5.146, 10.227, 9.945], [0.314, 2.493, 8.407], [7.405, 8.448, 8.252], [1.772, 9.804, 10.601], [0.814, 1.424, 7.317], [8.409, 8.034, 5.425], [5.873, 8.886, 7.864], [4.706, 4.948, 10.448], [0.693, 5.272, 7.002], [5.188, 10.241, 11.591], [5.388, 1.402, 11.862], [3.574, 0.929, 6.209], [9.287, 2.164, 8.8], [5.199, 2.557, 9.495], [3.861, 0.274, 7.684], [3.761, 9.74, 12.214], [2.281, 0.068, 5.697], [0.61, 9.51, 9.462], [1.346, 6.241, 12.436], [8.95, 6.222, 13.268], [4.785, 3.306, 16.06], [0.259, 6.427, 9.608], [9.055, 1.381, 10.175], [7.277, 7.406, 15.759], [2.221, 9.274, 12.086], [7.872, 6.982, 7.748], [10.147, 10.115, 5.646], [5.003, 0.852, 5.411], [6.412, 9.606, 12.368], [0.205, 8.007, 9.846], [0.218, 3.897, 7.666], [6.239, 2.15, 10.665], [10.44, 3.13, 13.571], [9.927, 5.966, 6.23], [1.153, 6.205, 8.229], [6.79, 6.163, 11.11], [7.592, 0.254, 5.42], [2.073, 7.659, 12.232], [3.555, 4.084, 8.174], [7.468, 1.139, 10.338], [2.154, 4.984, 13.001], [6.852, 3.56, 11.138], [8.944, 3.069, 12.919], [6.264, 4.364, 6.416], [5.935, 4.878, 11.574], [9.915, 0.008, 9.979], [9.186, 6.01, 9.773], [4.898, 4.13, 9.088], [1.236, 2.549, 9.712], [6.743, 2.852, 5.966], [3.355, 4.049, 6.549], [8.582, 4.692, 12.844], [0.94, 9.397, 7.799], [4.732, 4.597, 5.86], [8.635, 9.6, 5.948], [7.659, 8.29, 9.848], [4.731, 9.606, 22.774], [9.925, 9.139, 18.731], [0.103, 8.574, 15.348], [5.454, 8.801, 18.71], [7.358, 3.875, 19.605], [7.5, 0.86, 24.534], [2.202, 9.604, 22.568], [0.96, 2.606, 24.156], [7.5, 7.862, 24.545], [6.099, 6.558, 16.465], [7.5, 4.355, 24.54], [5.057, 4.36, 24.582], [5.571, 10.208, 16.795], [5.057, 7.854, 24.585], [4.736, 2.608, 22.769], [9.317, 7.977, 21.001], [6.605, 5.71, 19.513], [3.833, 3.699, 18.32], [3.67, 4.374, 20.956], [1.0, 4.735, 20.554], [6.205, 2.607, 24.163], [9.979, 9.606, 22.777], [0.179, 2.835, 20.169], [1.114, 7.337, 20.176], [8.922, 0.51, 18.673], [5.058, 0.859, 24.585], [7.451, 6.115, 22.585], [6.204, 9.606, 24.166], [3.973, 0.459, 17.999], [3.704, 6.348, 18.714], [1.899, 0.918, 17.658], [0.955, 6.107, 24.159], [3.872, 9.621, 19.76], [0.432, 9.298, 20.647], [3.929, 0.754, 20.877], [3.617, 7.857, 23.054], [6.2, 6.108, 24.166], [7.26, 0.293, 17.658], [2.901, 4.968, 16.298], [8.864, 7.858, 23.067], [1.901, 2.106, 19.429], [7.45, 9.608, 22.581], [3.943, 2.642, 20.044], [4.734, 6.109, 22.766], [10.312, 4.36, 24.587], [10.414, 1.074, 17.633], [2.253, 7.86, 24.532], [8.938, 4.413, 20.871], [9.98, 6.11, 22.773], [2.727, 6.103, 20.384], [10.289, 7.846, 17.273], [10.137, 0.646, 20.605], [3.62, 4.358, 23.051], [5.878, 2.671, 19.784], [2.715, 2.56, 14.112], [2.207, 2.609, 22.568], [8.738, 2.319, 19.505], [2.254, 4.354, 24.525], [10.007, 6.149, 20.557], [3.622, 0.857, 23.051], [8.868, 4.359, 23.066], [10.313, 0.858, 24.585], [9.983, 2.61, 22.773], [0.959, 9.604, 24.158], [3.625, 7.919, 20.9], [8.87, 0.858, 23.063], [2.253, 0.855, 24.522], [3.064, 2.286, 12.706], [5.53, 6.825, 18.343], [2.204, 6.113, 22.572], [10.311, 7.855, 24.589], [7.456, 2.613, 22.579], [1.857, 7.65, 17.113], [5.411, 4.617, 13.033], [9.673, 4.736, 17.622], [5.673, 0.782, 15.141], [6.74, 8.919, 15.483], [8.213, 4.321, 17.73], [0.513, 9.948, 14.746], [1.306, 9.814, 13.364], [9.859, 6.093, 18.474], [7.452, 0.024, 14.018], [0.094, 3.734, 18.289], [4.019, 8.674, 16.394], [3.544, 3.685, 16.826], [8.431, 7.595, 16.868], [1.308, 4.193, 14.936], [1.516, 0.053, 15.75], [2.885, 7.761, 15.969], [1.937, 9.84, 19.274], [10.153, 5.134, 16.242], [2.371, 2.621, 16.619], [7.753, 2.2, 13.534], [1.355, 3.188, 11.722], [9.731, 0.184, 14.438], [4.948, 2.679, 13.947]]}, "structure_after_r2SCAN": {"cell_angstrom": [10.5, 10.5, 30.0], "elements": "O O O O Si O O Si Si Si O O Si O O O O Si Si O O O O O Si Si O Si O O O O O Si Si Si O Si Si Si Si O O O O O O Si O O O O O O O O O O Si Si Si O O Si O O Si O O O Si O O O O O Hf O O Hf O O O O Hf O O O O O O O Hf O Hf O Hf O O Hf O O Hf Hf Hf Hf O Hf Hf O O Hf O O Hf O O O O O O Hf Hf O Hf O O O O O Hf Hf Hf O O Hf O Hf O O Hf O O O O O P O O O P O O Gd O O P O Gd O P O O O O Gd O Gd", "tags": "101101000001100010010001011001010111111110001101100101011110111010010001211112222122122111112211122211121112211212122121211121121212222212211222111111111111111111111111", "positions_angstrom": [[1.079, 5.682, 10.869], [8.428, 9.501, 7.557], [9.596, 2.311, 11.462], [0.28, 6.354, 13.406], [6.46, 1.243, 6.08], [8.915, 7.354, 12.002], [7.334, 5.438, 5.798], [0.918, 10.482, 6.595], [5.293, 10.36, 8.325], [8.407, 6.592, 6.256], [3.147, 2.494, 6.164], [8.28, 6.695, 14.431], [8.181, 6.988, 10.603], [2.041, 4.934, 6.134], [6.105, 4.55, 8.047], [6.341, 0.931, 7.673], [5.223, 10.241, 9.932], [0.314, 2.493, 8.407], [7.405, 8.448, 8.252], [1.949, 9.813, 10.502], [0.814, 1.424, 7.317], [8.409, 8.034, 5.425], [5.873, 8.886, 7.864], [4.732, 4.98, 10.433], [0.693, 5.272, 7.002], [5.383, 10.192, 11.565], [5.611, 1.327, 11.878], [3.574, 0.929, 6.209], [9.287, 2.164, 8.8], [5.204, 2.564, 9.535], [3.861, 0.274, 7.684], [3.959, 9.708, 12.174], [2.281, 0.068, 5.697], [0.698, 9.519, 9.462], [1.541, 6.266, 12.357], [9.162, 6.255, 13.174], [5.238, 3.464, 15.938], [0.322, 6.452, 9.616], [9.132, 1.376, 10.18], [7.632, 7.468, 15.689], [2.426, 9.286, 11.976], [7.872, 6.982, 7.748], [10.147, 10.115, 5.646], [5.003, 0.852, 5.411], [6.624, 9.518, 12.274], [0.296, 8.028, 9.886], [0.218, 3.897, 7.666], [6.313, 2.158, 10.646], [10.616, 3.204, 13.529], [9.927, 5.966, 6.23], [1.153, 6.205, 8.229], [6.854, 6.197, 10.993], [7.592, 0.254, 5.42], [2.268, 7.68, 12.138], [3.555, 4.084, 8.174], [7.543, 1.156, 10.305], [2.356, 5.024, 12.94], [6.854, 3.579, 11.166], [9.123, 3.138, 12.874], [6.264, 4.364, 6.416], [5.989, 4.96, 11.533], [10.019, 0.019, 10.009], [9.253, 6.045, 9.76], [4.898, 4.13, 9.088], [1.26, 2.543, 9.687], [6.743, 2.852, 5.966], [3.355, 4.049, 6.549], [8.79, 4.749, 12.681], [0.94, 9.397, 7.799], [4.732, 4.597, 5.86], [8.635, 9.6, 5.948], [7.729, 8.343, 9.83], [5.587, 9.696, 22.498], [10.479, 9.262, 18.455], [0.38, 8.684, 15.138], [6.02, 8.97, 18.503], [7.909, 3.965, 19.518], [8.356, 0.95, 24.258], [3.058, 9.694, 22.292], [1.816, 2.696, 23.88], [8.356, 7.952, 24.269], [6.463, 6.638, 16.422], [8.356, 4.445, 24.264], [5.912, 4.45, 24.306], [6.054, 10.313, 16.682], [5.912, 7.944, 24.309], [5.591, 2.698, 22.493], [9.964, 8.049, 20.725], [7.152, 5.781, 19.449], [4.248, 3.853, 18.172], [4.422, 4.508, 20.709], [1.701, 4.812, 20.188], [7.061, 2.697, 23.886], [10.834, 9.696, 22.501], [0.727, 2.923, 19.766], [1.799, 7.467, 20.057], [9.422, 0.621, 18.481], [5.914, 0.949, 24.309], [8.307, 6.205, 22.308], [7.059, 9.696, 23.89], [4.522, 0.618, 17.873], [4.267, 6.506, 18.44], [2.452, 0.951, 17.487], [1.811, 6.197, 23.882], [4.461, 9.72, 19.597], [0.981, 9.395, 20.328], [4.619, 0.864, 20.649], [4.473, 7.946, 22.777], [7.055, 6.197, 23.89], [7.819, 0.388, 17.408], [3.268, 5.035, 16.15], [9.72, 7.948, 22.791], [2.486, 2.164, 19.215], [8.306, 9.698, 22.304], [4.487, 2.742, 19.826], [5.59, 6.198, 22.49], [11.168, 4.45, 24.311], [10.996, 1.294, 17.636], [3.109, 7.95, 24.256], [9.693, 4.475, 20.61], [10.836, 6.2, 22.496], [3.377, 6.164, 20.139], [10.688, 7.914, 17.005], [10.629, 0.745, 20.411], [4.476, 4.448, 22.774], [6.414, 2.79, 19.481], [3.02, 2.597, 13.921], [3.062, 2.699, 22.292], [9.247, 2.435, 19.252], [3.109, 4.444, 24.249], [10.72, 6.23, 20.337], [4.478, 0.947, 22.775], [9.724, 4.449, 22.789], [11.169, 0.948, 24.309], [10.838, 2.7, 22.497], [1.814, 9.694, 23.882], [4.407, 7.957, 20.634], [9.726, 0.948, 22.786], [3.109, 0.944, 24.246], [3.45, 2.435, 12.509], [6.112, 6.965, 18.315], [3.06, 6.203, 22.296], [11.167, 7.945, 24.313], [8.311, 2.702, 22.303], [2.245, 7.727, 16.83], [5.542, 4.823, 13.027], [10.125, 4.934, 17.431], [6.033, 0.836, 15.02], [7.11, 8.972, 15.362], [8.693, 4.504, 17.629], [0.801, 10.071, 14.598], [1.535, 9.928, 13.207], [10.394, 6.239, 18.316], [7.739, 0.055, 13.841], [0.611, 3.894, 17.932], [4.38, 8.886, 16.277], [3.984, 3.804, 16.684], [8.782, 7.702, 16.807], [1.635, 4.154, 14.898], [1.814, 0.138, 15.604], [3.406, 7.827, 15.819], [2.53, 9.922, 19.066], [10.511, 5.428, 16.05], [2.889, 2.661, 16.461], [7.914, 2.325, 13.531], [1.573, 3.156, 11.706], [10.032, 0.339, 14.338], [5.352, 2.776, 13.847]]}, "run_times": ["melt and quench of 2 cells with the learned potential PET-MAD, 64 runs (168 atoms): 2,026 to 5,715 s each on 4 vCPUs (AMD EPYC, Intel Xeon).", "r²SCAN relaxation in VASP, 127 runs (168 atoms): 1,042 to 12,945 s each on 16 vCPUs (AMD EPYC, Intel Xeon).", "HSE06 single point in VASP, 4 runs (168 atoms): 2,112 to 3,821 s each on 16 vCPUs (AMD EPYC)."]}